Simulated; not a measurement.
{"formula": "LaSc3Se6", "space_group": "P2_1/m", "property": "Bader charges", "method": {"name": "r²SCAN, with Bader's analysis of the density", "program": "our DFT code", "known_error": "In our tests on over 100 crystals, our DFT code's and VASP's mean charges of an element differed by 0.01 e in the median, and by about 0.3 e at most, in perchlorates, where our DFT code's match a calculation with all the electrons."}, "notes": ["Sites are numbered by element in the order of the structure's list, and are given only where an element's atoms differ by 0.05 e or more.", "A Bader charge is not an oxidation state: in a salt it's usually smaller, and in an alloy it also counts how the atoms share the space.", "Our own script averages the atoms' charges, and gives any maximum of the density on a bond between two like atoms of a non-metal or metalloid to those atoms."], "values": {"mean_charges_e": {"La": 1.83, "Sc": 1.82, "Se": -1.21}, "charges_of_unlike_sites_e": {"Se1": -1.22, "Se2": -1.24, "Se3": -1.17, "Se4": -1.23, "Se5": -1.18, "Se6": -1.24}, "mean_basin_volumes_Å3": {"La": 21.0, "Sc": 11.1, "Se": 31.4}}, "structure": {"cell": {"a": 11.262, "b": 3.996, "c": 11.454, "beta": 109.63}, "sites": [["La", "2e", 0.0533, 0.25, 0.2013], ["Sc", "2e", 0.1601, 0.25, 0.5905], ["Sc", "2e", 0.4478, 0.25, 0.3374], ["Sc", "2e", 0.6788, 0.25, 0.9974], ["Se", "2e", 0.1268, 0.25, 0.9662], ["Se", "2e", 0.3892, 0.25, 0.5555], ["Se", "2e", 0.4769, 0.25, 0.1132], ["Se", "2e", 0.7226, 0.25, 0.7661], ["Se", "2e", 0.7948, 0.25, 0.2508], ["Se", "2e", 0.9183, 0.25, 0.5851]], "relaxed_in": "r²SCAN", "starting_structure": "a calculated one from the Alexandria database"}, "ground_state": {"method": "r²SCAN", "program": "our DFT code", "energy_above_hull_meV_per_atom": 36, "magnetic_order": "none"}, "notes_on_the_results": {"notes": ["The remaining notes are on the crystal's structure and ground state.", "At its size, the gap in r²SCAN is typically 20 to 40% too narrow, by our tests, and can be under half the real one."]}, "run_times": {"this_property": ["Our DFT code, r²SCAN single point with Bader charges (20 atoms, 84 k-points): 18 s on 16 vCPUs (AMD EPYC)."]}}